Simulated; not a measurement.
{"formula": "Y4Sn2N", "space_group": "I4/mmm", "property": "electric field gradients and quadrupole couplings", "method": {"name": "r²SCAN", "program": "dft", "known_error": "In our tests on 74 crystals, none a known magnet or with a U, 83 quadrupole couplings lay typically 10% from the measured ones, but small ones can be far off, and in four salts with nearly degenerate d orbitals Fe's Mössbauer splittings were mostly 1.6 to 3 times too large."}, "notes": ["The gradients are for atoms at rest. Vzz is the tensor's principal value of largest size. A coupling is the size of eQVzz/h, for the isotope's tabulated quadrupole moment Q (Stone, IAEA, INDC(NDS)-0833, 2021). A site's number counts its element's sites in the structure's order.", "Spin–orbit coupling is left out, which can move the gradients at and beside Sn. In our tests it moved some heavy elements' by next to nothing, and Bi's in Bi₂Se₃ by over half.", "The gradients are those of the magnetic state, whose order, uneven filling of the orbitals or slight distortion can give a site a gradient or an asymmetry that the structure's symmetry forbids. Where it makes a site's atoms differ, the largest is given. An NQR line leaves out the hyperfine field of that order, which would split it."], "caution": "Some of these results are doubtful; see the notes after them.", "structure": {"cell": {"a": 4.681, "c": 16.052}, "sites": [["Y", "4c", 0, 0.5, 0], ["Y", "4e", 0, 0, 0.1617], ["Sn", "4e", 0, 0, 0.3582], ["N", "2a", 0, 0, 0]], "relaxed_in": "r²SCAN", "starting_structure": "a calculated one from the Alexandria database"}, "values": {"sites": {"Y1": {"Vzz_1e21_V_per_m2": -18.1, "asymmetry": 0.22}, "Y2": {"Vzz_1e21_V_per_m2": -5.9, "asymmetry": 0.0}, "Sn": {"Vzz_1e21_V_per_m2": -5.0, "asymmetry": 0.0}, "N": {"Vzz_1e21_V_per_m2": 3.45, "asymmetry": 0.0, "Vzz_axis": "along c (towards a neighbouring Y)", "isotope": "14N", "quadrupole_coupling_size_MHz": 1.7, "highest_NQR_line_MHz": 1.28}}}, "ground_state": {"method": "r²SCAN", "program": "dft", "energy_above_hull_meV_per_atom": 40, "magnetic_order": "ferromagnetic", "kind_of_order_is_decided_in_this_method": false}, "notes_on_the_results": {"notes": ["By Löwdin's projections, N's p orbital along the axis of Vzz holds 1.34 electrons, and the two across it 1.45 each on average. These counts move charge from anions to cations, so they compare only between sites with like neighbours, and to about 0.03 electron. In our tests an imbalance of under 0.2 electron followed the gradient poorly.", "At Y1, Y2 and Sn, a coarser mesh of k-points may change the gradient by up to a quarter, or by 0.04 × 10²¹ V/m² where it is small.", "The remaining notes are on the crystal's structure and ground state.", "The magnetic order is undecided, since the lowest states are too close to rank with confidence. DFT often gives a metal weak moments that the real one lacks, so this one's may not be real."]}, "run_times": {"this_property": ["r²SCAN single point with electric field gradients, 2 runs (7 atoms, spin-polarised): 23 s (1,125 k-points) and 36 s (2,352 k-points) on 16 vCPUs (AMD EPYC).", "r²SCAN single point (7 atoms, 512 k-points, spin-polarised): 43 s on 4 vCPUs (AMD EPYC).", "Together these used 19 vCPU-minutes."]}}